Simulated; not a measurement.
{"formula": "MnVS4", "space_group": "P2/m", "property": "one free layer's structure and bands, and the energy to peel it off the crystal", "method": {"name": "r²SCAN+rVV10", "program": "dft", "known_error": "Layers with moments or a Hubbard U are all but untested against measurement, and in our tests of r²SCAN+rVV10 on others its exfoliation energies lay within the wide scatter of measurements for three crystals and 35% under the one measurement for a fourth, and of gapless layers only graphene has been compared, whose work function it put 0.3 eV too low."}, "notes": ["The layer's values leave out spin–orbit coupling.", "The free layer keeps the order of spins that it has within the crystal, and no other was tried.", "r²SCAN can give a metal moments that the real one lacks, so the layer's may be false, and so may the bands that it has with them.", "The shortest contact between the crystal's layers is S–S.", "The layer was relaxed with about 14 Å of vacuum between its images, keeping its symmetry, and wasn't tested for distortions or unstable vibrations. Its cell is converged to about 0.3% by its stress, with any steps made between relaxations in fixed cells.", "The space group and the ground state are the bulk crystal's, as are the sizes of the errors in the later notes, though their warnings about the method hold for the layer too.", "The remaining notes are on the crystal's structure and ground state.", "Without a U, r²SCAN+rVV10 can turn an insulating sulfide or selenide with moments into a metal, as r²SCAN did GaV₄S₈ in our tests, though most such metals had no gap in HSE06 either.", "r²SCAN+rVV10 can give a metal moments that are too large, or that the real one lacks, and can choose the wrong order."], "caution": "Some of these results are doubtful; see the notes after them.", "structure": {"free_layer": {"layer_group_in_its_standard_setting": "p2/m11", "cell": {"a": 3.284, "b": 5.809, "gamma": 90.0}, "columns": ["element", "x", "y", "height_Å", "moment_within_its_sphere_μB"], "atoms": [["Mn", 0.0, 0.0, 0.0, 3.06], ["V", 0.5, 0.5, 0.0, 1.16], ["S", 0.0, 0.3286, -1.371, -0.14], ["S", 0.5, 0.836, -1.357, -0.11], ["S", 0.5, 0.164, 1.357, -0.11], ["S", 0.0, 0.6714, 1.371, -0.14]], "relaxed_in": "r²SCAN+rVV10"}, "bulk_crystal": {"cell": {"a": 5.841, "b": 3.302, "c": 5.586, "beta": 89.76}, "sites": [["Mn", "1a", 0, 0, 0], ["V", "1e", 0.5, 0.5, 0], ["S", "2m", 0.3303, 0, 0.7558], ["S", "2n", 0.164, 0.5, 0.2398]], "relaxed_in": "r²SCAN+rVV10", "starting_structure": "a calculated one from the Alexandria database"}}, "values": {"exfoliation_energy_meV_per_Å2": 22.2, "exfoliation_energy_meV_per_atom": 71, "exfoliation_energy_from_a_better_stacking_meV_per_Å2": 22.9, "layer_band_gap_eV": 0.0, "layer_states_at_fermi_level_per_eV_per_atom": 0.2, "layer_band_overlap_eV": 0.69, "layer_work_function_eV": 6.0, "layer_magnetic_order": "ferromagnetic", "layer_net_moment_μB_per_formula_unit": 4.01, "layer_thickness_between_outermost_nuclei_Å": 2.74, "layer_strain_when_freed_percent": -0.5, "layer_spacing_in_the_crystal_Å": 5.59, "shortest_contact_between_layers_Å": 3.46}, "ground_state": {"method": "r²SCAN+rVV10", "program": "dft", "energy_above_hull_meV_per_atom": 32, "magnetic_order": "ferromagnetic", "kind_of_order_is_decided_in_this_method": false}, "notes_on_the_results": {"notes": ["By an estimate from runs of rigid layers, the crystal would gain 0.7 meV/Å² by sliding its layers to another stacking.", "The layer's bands overlap only slightly, and the method makes gaps too narrow, so the real layer may have one.", "The remaining notes are on the crystal's structure and ground state.", "The crystal's relaxation moved far from the starting structure.", "The magnetic order is undecided, since the lowest states are too close to rank with confidence."]}, "run_times": {"this_property": ["r²SCAN+rVV10 single point, 11 runs (6 atoms, spin-polarised): from 11 s (170 k-points, cell with vacuum) to 64 s (2,040 k-points) on 16 vCPUs, summing to 4.8 min.", "r²SCAN+rVV10 relaxation in a fixed cell, 4 runs (6 atoms, 170 k-points, spin-polarised, cell with vacuum, 4 steps): 10 to 41 s each on 16 vCPUs, summing to 75 s.", "r²SCAN+rVV10 single point with band energies, 4 runs (6 atoms, 170 k-points, spin-polarised, cell with vacuum): from 10 s (bands at 10 k-points) to 41 s (bands at 200 k-points) on 16 vCPUs, summing to 77 s.", "Together these used 2.0 vCPU-hours."]}}